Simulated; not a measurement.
{"formula": "Ca8BiAs5", "space_group": "I-4", "property": "band gap", "method": {"name": "HSE06, without phonons or spin–orbit coupling", "program": "dft", "known_error": "In our tests HSE06 closed several narrow gaps, of up to 0.3 eV, and an optical one of 0.75 eV. A zero can also be false where the real crystal has a lower symmetry."}, "caution": "The crystal's structure or ground state is in some doubt; see the notes after the results.", "structure": {"cell": {"a": 9.05, "c": 8.916}, "sites": [["Ca", "8g", 0.0695, 0.1877, 0.3129], ["Ca", "8g", 0.076, 0.3351, 0.9445], ["Bi", "2a", 0, 0, 0], ["As", "2c", 0, 0.5, 0.25], ["As", "8g", 0.1311, 0.2521, 0.6294]], "relaxed_in": "r²SCAN+rVV10", "starting_structure": "a calculated one from the Alexandria database"}, "values": {"band_gap_eV": 0.0, "band_gap_with_spin_orbit_eV": null}, "ground_state": {"method": "r²SCAN+rVV10", "program": "dft", "energy_above_hull_meV_per_atom": 47, "band_gap_eV": 0.0, "band_gap_with_spin_orbit_eV": 0.0, "magnetic_order": "none"}, "notes_on_the_results": {"notes": ["HSE06 with spin–orbit coupling wasn't run, since so plain a metal would have no gap with it either.", "The remaining notes are on the crystal's structure and ground state.", "The ground state's Fermi level lies about 0.6 eV below a gap of about 1.6 eV, with 2 holes between them for every 14 atoms.", "Spin–orbit coupling takes the ground state's density of states at the Fermi level from 0.62 to 0.44 per eV per atom. So large a change may come from a sharp peak, and is then unreliable."]}, "run_times": {"this_property": ["HSE06 single point with band energies (14 atoms, 45 k-points, bands at 8 k-points): 1.8 min on 16 vCPUs (Intel Xeon)."]}}